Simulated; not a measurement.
{"material": "amorphous P₀.₆Ti₀.₄O₂.₃ on GaN", "family": "amorphous insulators on GaN and silicon carbide", "design": {"channel": "GaN", "host": "P", "guest": "Ti", "share": 0.4, "nitrogen": 0}, "what": "one cell of amorphous P₀.₆Ti₀.₄O₂.₃", "formula": "Ti13O76P20", "method": "Quenched from the melt with the learned potential PET-MAD, which also gave the vibrations, and relaxed with its cell in r²SCAN (our DFT code). The gap with vibrations is from one snapshot, so its difference from the gap at rest is noisy. A gap is at Γ. It passes over one filled level for every 20 anions, and up to as many empty ones that are spread over fewer than ten atoms. The optical permittivity is from r²SCAN in VASP.", "check_against_measurements": {"summary": "Barriers for holes were compared with 18 photoemission values from three groups, mostly of simple oxides on GaN. A change of insulator within one group's values was 0.63 eV off, against 1.03 eV for predicting no change, but among the metal oxides alone it was hardly better than predicting no change. Barriers for electrons failed the same check (1.6 eV off, no better than no change), and oxynitrides, the interface's own dipole and the other properties are unchecked.", "properties": {"barrier for holes": {"bar": "missed, with an error in a change of 0.63 eV, where 0.5 was allowed and predicting no change gives 1.03", "least_change_taken_as_resolved": "0.65 eV"}}, "failed": {"barrier for electrons": "an error in a change of 1.63 eV, against a bar of 0.50 and 1.60 for predicting no change"}}, "known_limit": "Against 12 measured cases on GaN and SiC, ten of this method's conduction edges were within about 0.8 eV, as often high as low. MgO's was about 3 eV too low, and that of an oxide of Al and Ti 1.5 eV too high. So a change in the barrier for electrons between insulators was no better than predicting none.", "caveats": ["By our own rule, a cell is partly crystallised if its cations' strongest Bragg peak is over half a perfect crystal's. Glassy ones have 0.15 to 0.4 of it, and some lie between.", "The hybrid's gaps of these glasses can miss those of real films by about 2 eV either way. Silica's is 9.9 eV against a measured 8.9 (Afanas'ev and Stesmans, 2000), and MgO's barriers on GaN are 2.3 eV for holes and 0.1 for electrons, against a measured 1.2 and 2.8 (Supardan and colleagues, 2019)."], "quench_ps": 14.7, "partly_crystallised": false, "density_g_cm3": 2.255, "optical_permittivity_zz": 2.569, "gap_ev": {"r2scan": 2.982, "hse06": 4.239, "dielectric_dependent_pbe0": 6.422, "dielectric_dependent_pbe0_with_vibrations": 6.516}, "cations": {"P": {"anions_around": 4.0, "median_bond_angstrom": 1.538}, "Ti": {"anions_around": 5.231, "median_bond_angstrom": 1.931}}, "largest_force_left_ev_angstrom": 0.06, "structure_from_learned_potential": {"lattice_angstrom": [[12.235, 0.0, 0.0], [0.0, 12.235, 0.0], [0.0, 0.0, 12.235]], "sites_fractional": [["P", 0.3217, 0.0557, 0.8732], ["O", 0.6383, 0.3917, 0.7062], ["O", 0.4462, 0.2976, 0.6781], ["P", 0.2411, 0.4138, 0.5246], ["O", 0.5176, 0.9952, 0.1315], ["O", 0.361, 0.1373, 0.1203], ["O", 0.4799, 0.7347, 0.842], ["O", 0.4927, 0.5405, 0.792], ["O", 0.272, 0.7424, 0.8771], ["O", 0.523, 0.5985, 0.9854], ["O", 0.688, 0.8329, 0.7093], ["O", 0.3202, 0.9407, 0.1359], ["O", 0.3207, 0.7776, 0.6632], ["O", 0.3856, 0.8921, 0.4732], ["O", 0.2851, 0.9516, 0.817], ["P", 0.9656, 0.8241, 0.3138], ["O", 0.2193, 0.2675, 0.7213], ["O", 0.9451, 0.375, 0.372], ["P", 0.964, 0.2999, 0.6828], ["Ti", 0.8785, 0.1908, 0.062], ["O", 0.3046, 0.8099, 0.3023], ["P", 0.9321, 0.7068, 0.5127], ["P", 0.4099, 0.8088, 0.3742], ["O", 0.5521, 0.7771, 0.0812], ["O", 0.5078, 0.926, 0.7607], ["O", 0.8835, 0.9094, 0.26], ["O", 0.574, 0.3574, 0.9219], ["O", 0.6414, 0.8642, 0.906], ["Ti", 0.6177, 0.907, 0.0477], ["Ti", 0.1941, 0.4109, 0.7867], ["O", 0.4003, 0.6868, 0.4295], ["O", 0.887, 0.2733, 0.1992], ["O", 0.934, 0.4258, 0.0258], ["P", 0.8697, 0.9299, 0.1336], ["P", 0.8559, 0.5114, 0.0795], ["O", 0.1386, 0.3833, 0.923], ["Ti", 0.0345, 0.716, 0.0842], ["O", 0.2546, 0.0117, 0.3734], ["O", 0.0777, 0.7174, 0.9361], ["O", 0.0852, 0.2188, 0.3875], ["Ti", 0.3717, 0.8232, 0.7857], ["P", 0.4991, 0.6618, 0.0983], ["O", 0.3722, 0.6848, 0.0944], ["O", 0.7726, 0.3869, 0.8569], ["P", 0.6893, 0.314, 0.9204], ["P", 0.4026, 0.0221, 0.095], ["Ti", 0.0743, 0.3572, 0.046], ["O", 0.8402, 0.7202, 0.5928], ["O", 0.2293, 0.1066, 0.9407], ["P", 0.2895, 0.9812, 0.4893], ["O", 0.7443, 0.2766, 0.0247], ["O", 0.6627, 0.6449, 0.8369], ["Ti", 0.1948, 0.9363, 0.2461], ["Ti", 0.3311, 0.2106, 0.6544], ["P", 0.2924, 0.6172, 0.4231], ["O", 0.752, 0.8941, 0.1112], ["Ti", 0.1727, 0.7782, 0.6037], ["O", 0.1195, 0.7473, 0.7421], ["O", 0.742, 0.5107, 0.046], ["O", 0.981, 0.7275, 0.2406], ["O", 0.2099, 0.6675, 0.4996], ["O", 0.8375, 0.1077, 0.9235], ["O", 0.8769, 0.0549, 0.1273], ["O", 0.0532, 0.3986, 0.2018], ["O", 0.143, 0.6151, 0.1155], ["O", 0.5335, 0.5998, 0.1933], ["O", 0.9162, 0.6219, 0.0697], ["O", 0.4109, 0.0151, 0.9633], ["O", 0.221, 0.466, 0.6331], ["O", 0.969, 0.1881, 0.7232], ["O", 0.5158, 0.8276, 0.3254], ["Ti", 0.7172, 0.6727, 0.6812], ["O", 0.6502, 0.0549, 0.9851], ["O", 0.9596, 0.6007, 0.4652], ["O", 0.3764, 0.1316, 0.7944], ["O", 0.2532, 0.6044, 0.3067], ["O", 0.9518, 0.8666, 0.0689], ["O", 0.1423, 0.0563, 0.1824], ["O", 0.0319, 0.3904, 0.7319], ["O", 0.3308, 0.0752, 0.5578], ["O", 0.677, 0.2055, 0.8461], ["O", 0.6162, 0.6415, 0.603], ["O", 0.1978, 0.9201, 0.5494], ["O", 0.7969, 0.5317, 0.7099], ["O", 0.3409, 0.4006, 0.8324], ["O", 0.3197, 0.4976, 0.4605], ["O", 0.1583, 0.8123, 0.1514], ["P", 0.627, 0.9036, 0.7862], ["P", 0.7553, 0.4188, 0.7279], ["O", 0.8361, 0.3368, 0.6717], ["O", 0.2929, 0.3031, 0.5201], ["O", 0.9872, 0.3033, 0.5513], ["O", 0.0192, 0.2124, 0.0311], ["P", 0.1622, 0.6895, 0.8466], ["O", 0.1742, 0.5687, 0.8246], ["P", 0.5439, 0.63, 0.8617], ["P", 0.7195, 0.0919, 0.8899], ["Ti", 0.4806, 0.3891, 0.7914], ["P", 0.939, 0.379, 0.2437], ["O", 0.6969, 0.0182, 0.7879], ["O", 0.1313, 0.4129, 0.4541], ["O", 0.8984, 0.7963, 0.4161], ["O", 0.2018, 0.2913, 0.1094], ["P", 0.0424, 0.3163, 0.4398], ["O", 0.0707, 0.8873, 0.3356], ["O", 0.0327, 0.7722, 0.5566], ["Ti", 0.2072, 0.154, 0.0872], ["Ti", 0.249, 0.6935, 0.1788], ["O", 0.8643, 0.4778, 0.2123]]}, "structure_after_r2scan": {"lattice_angstrom": [[12.037, -0.112, -0.071], [-0.112, 12.324, -0.334], [-0.071, -0.334, 12.21]], "sites_fractional": [["P", 0.3105, 0.0545, 0.8736], ["O", 0.6417, 0.3905, 0.7068], ["O", 0.4522, 0.2892, 0.6843], ["P", 0.253, 0.4144, 0.5311], ["O", 0.5163, 0.0113, 0.1286], ["O", 0.3482, 0.1369, 0.1223], ["O", 0.4773, 0.7326, 0.8372], ["O", 0.4929, 0.5372, 0.7902], ["O", 0.2677, 0.7531, 0.8812], ["O", 0.5238, 0.6064, 0.9825], ["O", 0.6827, 0.8249, 0.7047], ["O", 0.3236, 0.9382, 0.1431], ["O", 0.3188, 0.7718, 0.6626], ["O", 0.3869, 0.8902, 0.4778], ["O", 0.2778, 0.9519, 0.806], ["P", 0.961, 0.8305, 0.3138], ["O", 0.2142, 0.2705, 0.7168], ["O", 0.9483, 0.3807, 0.3777], ["P", 0.9679, 0.3045, 0.6757], ["Ti", 0.8831, 0.1904, 0.0648], ["O", 0.3022, 0.8043, 0.3043], ["P", 0.9239, 0.7061, 0.4986], ["P", 0.4099, 0.8056, 0.3757], ["O", 0.5397, 0.7922, 0.0751], ["O", 0.5057, 0.9248, 0.7615], ["O", 0.8813, 0.9172, 0.2631], ["O", 0.5832, 0.3556, 0.9212], ["O", 0.6428, 0.867, 0.9036], ["Ti", 0.6133, 0.9185, 0.0448], ["Ti", 0.1977, 0.4144, 0.789], ["O", 0.4002, 0.6861, 0.4294], ["O", 0.8882, 0.2778, 0.2019], ["O", 0.9385, 0.4226, 0.0314], ["P", 0.8688, 0.9356, 0.1368], ["P", 0.8553, 0.5055, 0.0836], ["O", 0.1355, 0.3815, 0.9202], ["Ti", 0.029, 0.7159, 0.0833], ["O", 0.2562, 0.0071, 0.3796], ["O", 0.0711, 0.7182, 0.9349], ["O", 0.0921, 0.229, 0.3695], ["Ti", 0.3695, 0.824, 0.7862], ["P", 0.5012, 0.6732, 0.0965], ["O", 0.3704, 0.6786, 0.0983], ["O", 0.7843, 0.3835, 0.8533], ["P", 0.7001, 0.3135, 0.9176], ["P", 0.3955, 0.0251, 0.0965], ["Ti", 0.0841, 0.3622, 0.05], ["O", 0.8296, 0.7089, 0.5774], ["O", 0.2145, 0.0984, 0.9437], ["P", 0.2882, 0.9748, 0.4945], ["O", 0.7547, 0.2771, 0.0213], ["O", 0.6648, 0.6492, 0.8377], ["Ti", 0.195, 0.9365, 0.2462], ["Ti", 0.3291, 0.2091, 0.6582], ["P", 0.2923, 0.612, 0.4206], ["O", 0.7465, 0.9048, 0.1133], ["Ti", 0.1679, 0.7718, 0.6035], ["O", 0.1163, 0.7333, 0.7395], ["O", 0.7394, 0.4944, 0.0487], ["O", 0.9712, 0.7331, 0.2365], ["O", 0.2055, 0.6605, 0.4959], ["O", 0.8434, 0.1033, 0.9242], ["O", 0.8822, 0.0591, 0.1318], ["O", 0.0591, 0.404, 0.2092], ["O", 0.1343, 0.6107, 0.1107], ["O", 0.5501, 0.6218, 0.1888], ["O", 0.9086, 0.6182, 0.0688], ["O", 0.3985, 0.011, 0.9638], ["O", 0.2468, 0.4713, 0.6421], ["O", 0.969, 0.2027, 0.7305], ["O", 0.5171, 0.8258, 0.3281], ["Ti", 0.7171, 0.6655, 0.6799], ["O", 0.6487, 0.0617, 0.98], ["O", 0.9539, 0.6063, 0.4371], ["O", 0.3648, 0.1364, 0.8044], ["O", 0.2544, 0.5954, 0.3025], ["O", 0.948, 0.8682, 0.0706], ["O", 0.1407, 0.0513, 0.1832], ["O", 0.04, 0.4009, 0.7151], ["O", 0.3291, 0.0709, 0.5667], ["O", 0.6863, 0.2025, 0.841], ["O", 0.6112, 0.6208, 0.6088], ["O", 0.1954, 0.9121, 0.5498], ["O", 0.8027, 0.5327, 0.7172], ["O", 0.3444, 0.398, 0.8429], ["O", 0.3236, 0.4961, 0.458], ["O", 0.1562, 0.8069, 0.1525], ["P", 0.6265, 0.8999, 0.784], ["P", 0.7608, 0.4192, 0.7273], ["O", 0.8401, 0.3423, 0.6595], ["O", 0.3022, 0.3041, 0.5217], ["O", 0.9908, 0.2828, 0.5444], ["O", 0.0276, 0.2129, 0.0385], ["P", 0.1599, 0.6903, 0.8485], ["O", 0.1794, 0.5695, 0.834], ["P", 0.5438, 0.6323, 0.859], ["P", 0.7232, 0.0914, 0.887], ["Ti", 0.484, 0.3873, 0.7974], ["P", 0.9428, 0.3847, 0.2485], ["O", 0.7009, 0.0125, 0.7842], ["O", 0.1328, 0.4135, 0.4734], ["O", 0.8932, 0.8039, 0.4155], ["O", 0.2091, 0.2958, 0.1084], ["P", 0.0464, 0.3168, 0.4379], ["O", 0.0704, 0.8905, 0.3382], ["O", 0.0257, 0.7669, 0.556], ["Ti", 0.1921, 0.1558, 0.0889], ["Ti", 0.2451, 0.6875, 0.18], ["O", 0.8676, 0.4809, 0.2169]]}, "run_times": ["r²SCAN and HSE06 on the channel's crystal in our DFT code (4 atoms): 11 s on 16 vCPUs (Intel Xeon).", "melt, quench and vibrations of the glass with PET-MAD, 6 runs (109 atoms): 1,399 to 1,584 s each on 4 vCPUs (AMD EPYC, Intel Xeon).", "r²SCAN relaxation of the glass in our DFT code, 6 runs (109 atoms): 301 to 1,093 s each on 16 vCPUs (AMD EPYC, Intel Xeon).", "levels of the glass in our DFT code, once with HSE06 and twice with dielectric-dependent PBE0, 6 runs (109 atoms): 375 to 1,435 s each on 16 vCPUs (AMD EPYC, Intel Xeon).", "melt and quench of the insulator on the channel with PET-MAD, 10 runs (286 atoms): 1,087 to 2,784 s each on 16 vCPUs (AMD EPYC, Intel Xeon).", "r²SCAN relaxation of the stack in our DFT code, 10 runs (376 atoms): 444 to 765 s each on 16 vCPUs (AMD EPYC, Intel Xeon)."]}